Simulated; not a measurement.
{"formula": "Bi3Mn2O7", "space_group": "P2_1", "property": "magnetic ground state among collinear orders", "method": {"name": "r²SCAN+U (U = 1.7 eV on Mn)", "program": "dft", "known_error": "On oxides and halides with a U in our tests, it told rightly whether a magnet has a net moment or is an antiferromagnet in 158 of 184, missed measured ordered moments by 0.3 μB on average, and gave an order to 10 of 11 that really have none. Its competing phases and elements may have used any of our builds. Put on one zero, their energies agreed within 0.13 meV per atom in nine of ten, but about one magnetic run in fifty ended in another state."}, "notes": ["The moments are spins alone, and a site's is that within a sphere whose radius is about 0.4 of its atom's shortest bond.", "A label such as Mn1 counts that element's sites, in the structure's order.", "The values with spin–orbit coupling rest on a further run, with no atom moved and the spins started along c. All the others leave it out.", "In our tests on oxides, the gap in r²SCAN with a U missed measured ones by 0.5 eV on average, and was about as often too wide as too narrow."], "caution": "Some of these results are doubtful; see the notes after them.", "values": {"magnetic_order": "antiferromagnetic", "kind_of_order_is_decided_in_this_method": true, "net_moment_μB_per_formula_unit": 0.0, "site_moments_μB": {"Mn1": [3.37, -3.37], "Mn2": [4.07, -4.07], "O4": [0.05, -0.05]}, "with_spin_orbit": {"sizes_of_spin_moments_μB": {"Mn": {"from": 3.37, "to": 4.07}}}, "without_it_on_the_same_k_points": {"sizes_of_spin_moments_μB": {"Mn": {"from": 3.37, "to": 4.07}}}, "list_of_orders": [{"order": "spins opposed in all of the Mn1–Mn2 pairs at 3.61 Å, none at 3.96 Å and all at 4.10 Å", "energy_meV_per_magnetic_atom": -15.2}, {"order": "the ground state's order (spins opposed in none of the Mn1–Mn2 pairs at 3.61 Å, none at 3.96 Å and all at 4.10 Å)", "energy_meV_per_magnetic_atom": -13.3}, {"order": "spins opposed in all of the Mn1–Mn2 pairs at 3.61 Å, all at 3.96 Å and all at 4.10 Å", "energy_meV_per_magnetic_atom": -0.1}, {"order": "parallel spins", "energy_meV_per_magnetic_atom": 0}]}, "structure": {"cell": {"a": 5.644, "b": 6.008, "c": 10.722, "beta": 105.64}, "sites": [["Bi", "2a", 0.0195, 0, 0.1479], ["Bi", "2a", 0.257, 0.111, 0.5364], ["Bi", "2a", 0.489, 0.0702, 0.8819], ["Mn", "2a", 0.1554, 0.4833, 0.3038], ["Mn", "2a", 0.3827, 0.5507, 0.7002], ["O", "2a", -0.1333, 0.1705, 0.9652], ["O", "2a", 0.0755, 0.7445, 0.6996], ["O", "2a", 0.0727, 0.2099, 0.6771], ["O", "2a", 0.3082, 0.4515, 0.5065], ["O", "2a", 0.3414, 0.2795, 0.2288], ["O", "2a", 0.3886, 0.4342, 0.8904], ["O", "2a", 0.4181, 0.6977, 0.2972]], "relaxed_in": "r²SCAN+U (U = 1.7 eV on Mn)", "starting_structure": "a calculated one from the Materials Project"}, "ground_state": {"method": "r²SCAN+U", "program": "dft", "energy_above_hull_meV_per_atom": 59}, "notes_on_the_results": {"notes": ["By their coarse meshes of k-points, the list's energies can be several meV off.", "The crystal's relaxation moved far from the starting structure.", "Spins are parallel out to 3.99 Å, and opposed in all of the Mn1–Mn2 pairs at 4.11 Å and in none at 4.30 Å. The spins form alternating (001) layers, 4.1 to 6.2 Å apart. The pairs that O bridges at over 140° are Mn–O–Mn at 3.99 to 4.56 Å (158 to 168°), all parallel; and Mn–O–Mn at 4.11 Å (155°), all opposed.", "This is the lowest state found from 26 collinear starts. The list's distances and energies, per Mn, are from rougher runs with fewer k-points, on one structure close to the final one. With the two compared states relaxed and with the full k-points, this state lies 13.6 meV per Mn below parallel spins. The order that is lowest in the list has no final run to set against this one, so the pattern of the opposed spins is in doubt. In rougher runs, whose k-points may differ, another magnetic order lies only 1.8 meV per Mn below the one that is given, and has a gap in r²SCAN+U that is about 0.4 eV wider. The list leaves out further states, from +12.5 up.", "The electrons with a U may settle in several states, and this is the lowest that a search found in this cell."]}}